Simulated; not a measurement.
{"formula": "Ga4SnS7", "space_group": "Pc", "property": "the band gap in the modified Becke–Johnson potential, a semilocal stand-in for a hybrid", "method": {"name": "the mBJ potential, starting from the crystal as relaxed in r²SCAN", "program": "VASP 6.6.1", "run_in": "mBJ", "in_general": "Tran and Blaha's potential (2009) is made for gaps. It is self-consistent on the ground state's structure and magnetic order, without spin–orbit coupling. In our tests against measured gaps, it erred by 0.2 eV without bias for 29 common s–p semiconductors, where r²SCAN was 0.55 too low. mBJ averaged 0.7 too low for wide-gap insulators, 0.4 for empty d shells and 1.3 for copper(I). Open d shells can be far off. VASP gives the potential and its levels, and our own scripts find the band edges.", "caveats": ["The authors of mBJ fitted its two parameters to the measured band gaps of 23 solids, and this crystal may have been among them."]}, "values": {"band_gap_in_mBJ_in_eV": 3.14, "excess_of_the_least_direct_gap_over_the_band_gap_in_mBJ_in_eV": 0.18}, "structure": {"cell": {"a": 7.31, "b": 6.42, "c": 12.515, "beta": 106.36}, "sites": [["Ga", "2a", 0, 0.0605, 0], ["Ga", "2a", 0.2491, 0.4251, 0.508], ["Ga", "2a", 0.3703, 0.2469, 0.2424], ["Ga", "2a", 0.5044, 0.0726, 0.0022], ["Sn", "2a", 0.8489, 0.3677, 0.1984], ["S", "2a", 0.0916, 0.0642, 0.1915], ["S", "2a", 0.2163, 0.2435, 0.9294], ["S", "2a", 0.3629, 0.4198, 0.6924], ["S", "2a", 0.4771, 0.2628, 0.4367], ["S", "2a", 0.6029, 0.0608, 0.1935], ["S", "2a", 0.7325, 0.2586, 0.9565], ["S", "2a", 0.9626, 0.2702, 0.4358]], "relaxed_in": "r²SCAN", "starting_structure": "a measured one from the Crystallography Open Database"}, "notes_on_the_results": {"notes": ["Band gap in mBJ, by VASP, on the structure that r²SCAN gave: 3.14 eV, indirect, from the zone-boundary point k = (0.5, 0, 0) to Γ. The least direct gap is 3.32 eV, at Γ. Here k is in the reciprocal axes of the conventional cell.", "The potential's strength c, which follows from the cell's mean of |∇ρ|/ρ, is 1.26. Becke and Johnson's own potential has c = 1.", "Band gap in r²SCAN itself, by our DFT code in the ground state: 2.70 eV, indirect, from the zone-boundary point k = (0.5, 0, 0) to Γ."]}, "run_times": {"this_calculation": ["VASP, mBJ ground state and band-edge search (24 atoms, 24 k-points): 18 min on 16 vCPUs (AMD EPYC)."]}}